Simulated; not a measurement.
{"formula": "LaAl2", "space_group": "Fd-3m", "property": "relaxed structure and ground state", "method": {"name": "r²SCAN", "program": "dft", "in_general": "The crystal is relaxed with density functional theory in a plane-wave PAW code, using r²SCAN, a meta-GGA functional, with spin. DFT starts from a learned potential's guess (PET-MAD or PET-OMat) where that lies near the starting structure, and from the starting structure too where the guess goes far. A few collinear magnetic orders are tried wherever a moment survives, and the relaxation keeps the starting symmetry unless such an order lowers it. All this is at 0 K, for perfectly ordered crystals, without zero-point energy, spin–orbit coupling, a Hubbard U or long-range dispersion forces."}, "values": {"volume_Å3_per_atom": 22.42, "density_g_per_cm3": 4.76, "formation_energy_eV_per_atom": -0.542, "cohesive_energy_eV_per_atom": 4.25, "band_gap_eV": 0.0, "magnetic_order": "none"}, "structure": {"origin_choice": 2, "cell": {"a": 8.134}, "sites": [["La", "8a", 0.125, 0.125, 0.125], ["Al", "16d", 0.5, 0.5, 0.5]], "relaxed_in": "r²SCAN", "starting_structure": "a calculated one from the Materials Project", "before_relaxation": {"space_group": "Fd-3m", "origin_choice": 2, "cell": {"a": 8.129}, "sites": [["La", "8a", 0.125, 0.125, 0.125], ["Al", "16d", 0.5, 0.5, 0.5]]}}, "notes_on_the_results": {"notes": ["Relaxed LaAl₂: space group Fd-3m, 6 atoms in the primitive cell, 22.42 Å³ per atom, 4.76 g/cm³", "Neighbours: La has 12 Al at 3.37 Å and 4 La at 3.52 Å. Al has 6 Al at 2.88 Å and 6 La at 3.37 Å [icosahedron].", "Formation energy: −0.542 eV per atom, from double hcp La (space group P6_3/mmc) and fcc Al (space group Fm-3m).", "Magnetism: no moments. No lower state came from starting with parallel or opposed spins.", "Band gap (r²SCAN): none, so it is a metal. The density of states at the Fermi level, averaged over about 0.1 eV, is 0.62 per eV per atom."]}, "run_times": {"this_calculation": ["r²SCAN single point, 10 runs: from 3 s (6 atoms, 6×6×6 k-mesh, light settings) to 14 s (12 atoms, 108 k-points, spin-polarised, light settings) on 4 vCPUs (Intel Xeon), summing to 72 s.", "r²SCAN relaxation (6 atoms, 7×7×7 k-mesh, 4 steps): 5 s on 4 vCPUs (Intel Xeon).", "r²SCAN single point with band energies (6 atoms, 7×7×7 k-mesh, bands at 72 k-points): 9 s on 4 vCPUs (Intel Xeon).", "Together these used 5.7 vCPU-minutes."]}}